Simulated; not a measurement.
{"formula": "AgGe2BO6", "space_group": "C2/c", "property": "Seebeck coefficient against doping and temperature", "of": {"carriers": "holes"}, "method": {"name": "Boltzmann equation at a constant relaxation time, on HSE06's bands with spin–orbit coupling, as our own script fitted them to its levels and r²SCAN's", "program": "The DFT code and BoltzTraP2 26.3.1", "known_error": "In our only tests with gaps over 1 eV in r²SCAN, on three oxides and TiCoSb, whose gaps reach 2.2 eV, it fell short of all 14 measured coefficients, typically by a third."}, "notes": ["BoltzTraP2 interpolated the bands from 135 k-points that symmetry leaves distinct, and misses further points near the edges by about 1 meV.", "Each mass is that of one parabolic band with as many holes and the same conductivity or Seebeck coefficient.", "The values without an axis are for grains of all orientations side by side. In so low a symmetry the axes are the conductivity's principal ones, which are found anew at each doping and temperature.", "While one sign of carrier conducts, the coefficient depends on how the relaxation time changes with energy, and not on its length. The second set of values has scattering in proportion to the density of states, which in doped crystals missed measurements by more, nearly always falling short, and sometimes had the wrong sign.", "Doping only moves the Fermi level in the static crystal's bands, which is crude at 10²¹ per cm³. Phonon drag and polarons are left out, and whether the crystal can be so doped or so heated isn't calculated.", "The remaining notes are on the crystal's structure and ground state.", "r²SCAN puts Cu's and Ag's filled d levels too high, so such a compound's gap is typically 0.8 to 1.5 eV too narrow, and can close."], "caution": "Some of these results are doubtful; see the notes after them.", "values": {"net_doping_per_cm3": [1e+18, 1e+19, 1e+20, 1e+21], "seebeck_coefficient_microvolt_per_K": {"300 K": [805, 607, 408, 207], "600 K": [839, 640, 442, 241], "900 K": [850, 651, 453, 251]}, "seebeck_coefficient_with_scattering_by_density_of_states_microvolt_per_K": {"300 K": [820, 621, 424, 233], "600 K": [880, 682, 483, 285], "900 K": [887, 689, 490, 289]}, "seebeck_coefficient_by_axis_microvolt_per_K": {"best conducting": {"300 K": [817, 618, 420, 220], "600 K": [854, 655, 456, 256], "900 K": [860, 662, 463, 262]}, "second": {"300 K": [796, 598, 398, 194], "600 K": [814, 616, 417, 214], "900 K": [826, 628, 429, 226]}, "third": {"300 K": [782, 583, 385, 182], "600 K": [820, 622, 423, 223], "900 K": [840, 642, 443, 242]}}, "conductivity_over_relaxation_time_1e18_per_ohm_m_s": {"300 K": [0.0016, 0.016, 0.16, 1.4], "600 K": [0.001, 0.01, 0.1, 0.98], "900 K": [0.00083, 0.0083, 0.082, 0.79]}, "conductivity_over_relaxation_time_by_axis_1e18_per_ohm_m_s": {"best conducting": {"300 K": [0.0025, 0.025, 0.25, 2.4], "600 K": [0.0019, 0.019, 0.19, 1.8], "900 K": [0.0016, 0.016, 0.16, 1.5]}, "second": {"300 K": [0.0015, 0.015, 0.15, 1.4], "600 K": [0.00086, 0.0086, 0.086, 0.8], "900 K": [0.00061, 0.0061, 0.061, 0.57]}, "third": {"300 K": [0.00066, 0.0066, 0.065, 0.58], "600 K": [0.00037, 0.0037, 0.037, 0.34], "900 K": [0.00027, 0.0027, 0.027, 0.26]}}, "fermi_level_below_the_valence_band_top_eV": {"300 K": [-0.2, -0.14, -0.08, -0.02], "600 K": [-0.44, -0.32, -0.2, -0.07], "900 K": [-0.68, -0.5, -0.32, -0.14]}, "conductivity_mass_in_electron_masses": {"300 K": [18, 18, 18, 20], "600 K": [27, 27, 27, 29], "900 K": [34, 34, 34, 36]}, "seebeck_mass_in_electron_masses": {"300 K": [11, 11, 11, 10], "600 K": [7.2, 7.2, 7.2, 6.8], "900 K": [5.3, 5.3, 5.2, 4.9]}, "highest_power_factor_over_relaxation_time_1e10_W_per_m_K2_s": {"300 K": 6.1, "600 K": 5.7, "900 K": 5.0}, "doping_at_that_power_factor_per_cm3": {"300 K": 1e+21, "600 K": 1e+21, "900 K": 1e+21}, "seebeck_coefficient_at_that_power_factor_microvolt_per_K": {"300 K": 207, "600 K": 241, "900 K": 251}, "gap_of_these_bands_eV": 3.52}, "structure": {"cell": {"a": 10.079, "b": 10.261, "c": 5.72, "beta": 121.53}, "sites": [["Ag", "4e", 0, 0.1352, 0.25], ["Ge", "8f", 0.1961, 0.4148, 0.0694], ["B", "4e", 0, 0.8028, 0.25], ["O", "8f", 0.0916, 0.2707, 0.0045], ["O", "8f", 0.1039, 0.111, 0.7063], ["O", "8f", 0.1477, 0.4788, 0.7518]], "relaxed_in": "r²SCAN", "starting_structure": "a calculated one from the Alexandria database"}, "ground_state": {"method": "r²SCAN", "program": "dft", "energy_above_hull_meV_per_atom": 60, "magnetic_order": "none"}, "notes_on_the_results": {"notes": ["The holes are so heavy that they may hop rather than move in bands, which the calculation assumes.", "The bands are r²SCAN's, corrected by a fit to HSE06's own levels at 38 k-points. Near the edges the fit misses a point that is left out of it by about 1 meV, on average.", "The bands have a gap of 3.52 eV, against a gap of 2.21 eV in r²SCAN with spin–orbit coupling.", "Within 0.3 eV of their top, the valence bands have maxima at the zone-boundary point k = (1, 0, −0.5) (one valley), at a point near k = (0.07, 0.43, 0.18) (2 valleys, 0.01 eV lower) and at the zone-boundary point k = (1, 0, −0.5) (one valley, 0.02 eV lower). Here k is in the reciprocal axes of the conventional cell. Valleys with a barrier of under 15 meV between them count as one.", "The highest power factor is sought among the dopings of 10¹⁷ to 10²¹ per cm³ that give the coefficient the carriers' own sign, and leave the Fermi level within 0.5 eV of the gap. At 300, 600 and 900 K it is still rising at one of those limits."]}, "run_times": {"this_property": ["r²SCAN+SOC single point with band energies, 5 runs (20 atoms, 36 k-points): from 15 s (bands at 4 k-points) to 85 s (bands at 82 k-points) on 16 vCPUs (Intel Xeon), summing to 3.4 min.", "Gaussian-process model of a hybrid's correction to the bands, 3 runs: 2 s each on 4 vCPUs (AMD EPYC), summing to 6 s.", "HSE06+SOC single point with band energies, 3 runs (20 atoms, 18 k-points, light settings): from 77 s to 1.9 min (both of those: bands at 9 k-points) on 32 vCPUs (Intel Xeon), summing to 4.7 min.", "BoltzTraP2, band interpolation and Boltzmann transport (20 atoms, 7 bands, 135 irreducible k-points): 5 s on 4 vCPUs (AMD EPYC).", "BoltzTraP2, band interpolation and search for valleys (20 atoms, 7 bands, 135 irreducible k-points): 3 s on 4 vCPUs (AMD EPYC).", "Together these used 3.4 vCPU-hours."]}}